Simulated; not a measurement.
{"formula": "GdGa", "space_group": "Cmcm", "property": "surface energy and work function", "of": {"face": "(1 1 0)", "termination": "Gd, with Ga at 1.14 Å beneath it as cut"}, "method": {"name": "r²SCAN on a slab", "program": "dft", "known_error": "In our r²SCAN tests on four faces of Fe and Ni, work functions were 0.25 to 1.0 eV too low, and Fe's mean surface energy matched measurement; other magnets' are untested."}, "notes": ["The slab was started in the crystal's magnetic order, and no other was tried at the face.", "The surface stress is rough: in our test on one face of a metal, it went from 0.8 to 1.9 N/m with the mesh and the thickness.", "The moments are sizes, for each element's outermost atoms, however deep those lie. Each is within a sphere whose radius is about 0.4 of its atom's shortest bond, so a change in that bond at the face changes the value by that alone.", "The cut breaks 24.4 Gd–Ga (3.08 to 3.19 Å) and 16.3 Gd–Gd (3.78 to 3.81 Å) bonds per nm², for the two new faces together.", "The slab is bare and stoichiometric. A learned potential (PET-OMat, with Tb for Gd) chose its cut and starting positions, from which r²SCAN relaxed it. A reconstruction may have been missed, and no other thickness was tried.", "The remaining notes are on the crystal's structure and ground state.", "r²SCAN can choose the wrong magnetic order in a metal."], "caution": "The crystal's structure or ground state is in some doubt; see the notes after the results.", "structure": {"cell": {"a": 4.252, "b": 11.096, "c": 4.137}, "sites": [["Gd", "4c", 0, 0.1442, 0.25], ["Ga", "4c", 0, 0.4304, 0.25]], "relaxed_in": "r²SCAN", "starting_structure": "a calculated one from the Materials Project", "slab": {"atoms": 12, "thickness_A": 11.9, "surface_cell": {"a": 4.14, "b": 5.94, "gamma": 90.0}}}, "values": {"surface_energy_J_per_m2": 1.36, "work_function_eV": 2.4, "tensile_surface_stress_averaged_over_directions_N_per_m": 0.1, "outer_atoms_move_out_from_slab_middle_A": {"Gd": -0.32}, "moment_within_spheres_of_topmost_atoms_μB": {"Gd": 7.3}, "their_moment_within_spheres_in_the_crystal_μB": {"Gd": 7.25}}, "ground_state": {"method": "r²SCAN", "program": "dft", "energy_above_hull_meV_per_atom": 0, "magnetic_order": "ferromagnetic"}, "notes_on_the_results": {"notes": ["The remaining notes are on the crystal's structure and ground state.", "Learned potentials relaxed some other structures of this formula and put them higher, and DFT didn't calculate them, so one may still be lower."]}, "run_times": {"this_property": ["The learned potential PET-OMat, first guess at the structure, which DFT may not use (4 atoms): 9 s on 4 vCPUs (AMD EPYC).", "The learned potential PET-OMat, screening and relaxations of candidate slabs, 3 runs (at most 96 atoms): from 22 s (1 face) to 66 s (12 faces) on 16 vCPUs, summing to 1.9 min.", "r²SCAN relaxation in a fixed cell, 3 runs (12 atoms, spin-polarised, cell with vacuum, 4 steps): from 22 s (81 k-points) to 31 s (63 k-points) on 16 vCPUs (AMD EPYC), summing to 79 s.", "r²SCAN single point, 6 runs (spin-polarised): from 11 s (4 atoms, 2,704 k-points) to 42 s (4 atoms, 2,380 k-points) on 16 vCPUs, summing to 3.3 min.", "Together these used 1.8 vCPU-hours.", "These runs were for 3 cuts of its faces together."]}}